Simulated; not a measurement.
{"formula": "Na3Ga3GeO8", "space_group": "R-3m", "property": "Bader charges", "method": {"name": "r²SCAN, with Bader's analysis of the density", "program": "our DFT code", "known_error": "In our tests on over 100 crystals, our DFT code's and VASP's mean charges of an element differed by 0.01 e in the median, and by about 0.3 e at most, in perchlorates, where our DFT code's match a calculation with all the electrons."}, "notes": ["A Bader charge is not an oxidation state: in a salt it's usually smaller, and in an alloy it also counts how the atoms share the space.", "Our own script averages the atoms' charges, and gives any maximum of the density on a bond between two like atoms of a non-metal or metalloid to those atoms.", "The remaining notes are on the crystal's structure and ground state.", "The gap in r²SCAN is typically 20 to 30% too narrow, by our tests."], "values": {"mean_charges_e": {"Na": 0.87, "Ga": 1.97, "Ge": 2.45, "O": -1.37}, "mean_basin_volumes_Å3": {"Na": 7.9, "Ga": 7.2, "Ge": 6.2, "O": 13.8}}, "structure": {"cell": {"a": 5.874, "c": 16.252}, "sites": [["Na", "9d", 0.5, 0, 0.5], ["Ga", "9e", 0.5, 0, 0], ["Ge", "3a", 0, 0, 0], ["O", "6c", 0, 0, 0.2695], ["O", "18h", 0.1592, 0.8408, 0.0632]], "relaxed_in": "r²SCAN", "starting_structure": "a calculated one from the Alexandria database"}, "ground_state": {"method": "r²SCAN", "program": "our DFT code", "energy_above_hull_meV_per_atom": 10, "magnetic_order": "none"}, "run_times": {"this_property": ["Our DFT code, r²SCAN single point with Bader charges (15 atoms, 245 k-points): 35 s on 4 vCPUs (Intel Xeon)."]}}